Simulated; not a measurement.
{"formula": "BiTeI", "space_group": "P3m1", "property": "relaxed structure and ground state", "method": {"name": "LDA", "program": "dft", "in_general": "The crystal is relaxed with density functional theory in a plane-wave PAW code, using LDA, the local density approximation, with spin. DFT starts from a learned potential's guess (PET-MAD or PET-OMat) where that lies near the starting structure, and from the starting structure too where the guess goes far. A few collinear magnetic orders are tried wherever a moment survives, and the relaxation keeps the starting symmetry unless such an order lowers it. All this is at 0 K, for perfectly ordered crystals, without zero-point energy, spin–orbit coupling, a Hubbard U or long-range dispersion forces.", "caveats": ["Spin–orbit coupling, which is left out, may narrow or close this gap. In our tests on 266 insulators with bismuth, pooled over methods from PBE and r²SCAN to hybrids and G₀W₀, it took 0.45 eV off the gap in the median, and up to 1.7.", "Its PAW files were made for PBE, and in tests two programs' LDA formation energies typically differed by 0.01 eV per atom, and by 0.02 in oxides.", "It is sometimes given in P3, a subgroup of this structure's P3m1."]}, "structure": {"cell": {"a": 4.3, "c": 6.682}, "sites": [["Bi", "1a", 0, 0, 0], ["Te", "1b", "1/3", "2/3", 0.2542], ["I", "1c", "2/3", "1/3", 0.6893]], "relaxed_in": "LDA", "starting_structure": "a calculated one from the Materials Project", "before_relaxation": {"space_group": "P3m1", "cell": {"a": 4.396, "c": 7.223}, "sites": [["Bi", "1a", 0, 0, 0], ["Te", "1b", "1/3", "2/3", 0.2345], ["I", "1c", "2/3", "1/3", 0.7102]]}}, "values": {"volume_Å3_per_atom": 35.66, "density_g_per_cm3": 7.19, "formation_energy_eV_per_atom": -0.331, "band_gap_eV": 1.01, "least_direct_gap_eV": 1.02, "magnetic_order": "none"}, "notes_on_the_results": {"notes": ["Relaxed BiTeI: space group P3m1, 3 atoms in the primitive cell, 35.66 Å³ per atom, 7.19 g/cm³", "Neighbours: Bi has 3 Te at 3.01 Å and 3 I at 3.24 Å [BiTe₃I₃ octahedron, angles 83 to 93°]. Te has 3 Bi at 3.01 Å. I has 3 Bi at 3.24 Å.", "The strongest bonds, judged by their lengths, form layers, and the shortest contact between those is Te–I at 3.82 Å.", "Formation energy: −0.331 eV per atom, from rhombohedral Bi (space group R-3m), trigonal Te (space group P3_121) and solid I₂ (space group Cmce).", "Magnetism: no moments survive from a start with parallel spins.", "Band gap (LDA): 1.01 eV, indirect, from a point near k = (0.03, 0.01, 0.49) to A. At their nearest, the two edges' k-points lie 0.06 Å⁻¹ apart. The least direct gap is 1.02 eV, at A. Spin–orbit coupling, which is left out, may narrow or close this gap. In our tests on 266 insulators with bismuth, pooled over methods from PBE and r²SCAN to hybrids and G₀W₀, it took 0.45 eV off the gap in the median, and up to 1.7. Here k is in the reciprocal axes of the conventional cell."]}, "run_times": {"this_calculation": ["LDA single point (3 atoms, 108 k-points, spin-polarised): 5 s on 4 vCPUs (Intel Xeon).", "LDA relaxation, 2 runs (3 atoms): 17 s (108 k-points, 8 steps) and 29 s (450 k-points, 6 steps) on 4 vCPUs (Intel Xeon).", "LDA single point with band energies, 5 runs (3 atoms, 108 k-points): from 3 s to 13 s (both of those: bands at 15 k-points) on 4 vCPUs (Intel Xeon), summing to 44 s.", "Together these used 6.3 vCPU-minutes."]}}